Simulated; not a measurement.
{"reaction": "BMe2(OtBu) → BMe(OtBu) + Me", "what": "Loss of Me from (tert-butoxy)dimethylborane as a radical, in the gas", "ligands": {"Me": "methyl", "OtBu": "tert-butoxo"}, "about": "Each species is calculated as one uncharged molecule in vacuum, in its lowest form found, whatever its form in a real solid, liquid or vapour. Molecules are chosen to fill series, and some have never been made.", "series": ["Loss of Me from MMe2(OtBu) as a radical, in the gas", "Loss of X from B(OtBu)X2 as a radical, in the gas", "Loss of Me from BMe2Z as a radical, in the gas"], "method": {"program": "The DFT code, in Gaussian basis sets, with all electrons and scalar relativity (X2C).", "structures": "Shapes, conformers and spins were searched with the learned potential OrbMol-v2. The lowest few of each spin were then relaxed in PBE0-D3(BJ), which also gave the harmonic vibrations. That used x2c-TZVPPall on C and H, and the energies' basis on other atoms.", "energies": "Single points on those structures, each with a search for lower electronic states, in x2c-TZVPPall (quadruple zeta from K on) with added diffuse functions, and with no counterpoise correction. Open shells are unrestricted, and so is a singlet where that lowers it. Each species has the spin that is lowest in ωB97M-V, which is the main method. ωB97M(2) is a double hybrid.", "CCSD(T)": "On restricted Hartree–Fock orbitals, in x2c-TZVPPall, plus MP2's change on going to x2c-QZVPPall with added diffuse functions. Hf to Hg instead have cc-pwCVTZ-PP and cc-pwCVQZ-PP, with core potentials. The valence is correlated, with any shells just under it, and the rest is frozen. It isn't extrapolated to a complete basis.", "thermal_terms": "An ideal gas at 1 bar, of rigid rotors with PBE0-D3(BJ)'s unscaled harmonic vibrations. The entropy of modes under about 100 cm⁻¹ is damped by Grimme's formula. Only one conformer counts, so entropies and free energies of floppy molecules are rough. All the methods share these terms, and the spin–orbit shift.", "charges_and_bond_orders": "Intrinsic charges and spin populations come from the DFT code's own form of intrinsic atomic orbitals, and bond orders are Wiberg–Mayer indices in similar orbitals.", "spin_orbit_coupling": "Only degenerate radicals' first-order lowering is counted, from their PBE0 orbitals, or for a free atom from the DFT code's built-in PBE atom."}, "check_against_measurements": "This reaction counts as unchecked, as the check had too few cases like it. On 36 measured main-group bond enthalpies (nearly all to H, halogens or alkyls, and none of them to Ga or In), ωB97M-V is off by a mean of 10 kJ/mol (3.1%), and passes the marks that were set beforehand.", "check_of_the_search": "Of 139 random reactions that were searched again, with 2.5 times the effort and other random starts, 0 of 263 species and 2 of 32 saddles came out over 4 kJ/mol lower. The largest fall in a barrier was 41 kJ/mol (13%). The reaction enthalpies moved by a mean of 0.1 kJ/mol (0.04%). That leaves out 1 whose repeat hadn't ended.", "products_less_reactants": {"enthalpy_at_298_K_kJ_per_mol": {"ωB97M-V": 424.5, "PBE0-D3(BJ)": 403.6, "r²SCAN-D4": 382.4, "ωB97M(2)": 420.7, "CCSD(T)": 413.1}, "agreement": "The 5 values agree on its sign. They span 42 kJ/mol, or 10% of ωB97M-V's.", "its_parts_kJ_per_mol": {"ωB97M-V electronic energy": 442.8, "spin–orbit shift": 0.0, "PBE0-D3(BJ) zero-point energy": -24.6, "heating to 298 K": 6.3}, "PBE0-D3(BJ)_entropy_at_298_K_J_per_mol_K": 167, "ωB97M-V_Gibbs_energy_at_1_bar_kJ_per_mol": {"298 K": 375, "500 K": 341, "700 K": 307}, "D3(BJ)_dispersion's_part_of_PBE0's_value_kJ_per_mol": 8.6}, "the_broken_bond_in_PBE0-D3(BJ)": {"ligand": "Me", "distances_Å": {"B–C": 1.58}, "bond_order": 0.99, "relaxed_force_constant_N_per_m": 348, "ligand's_intrinsic_charge_e": -0.17, "ligand's_Bader_charge_e": -0.67, "electronic_energy_to_part_the_unrelaxed_fragments_kJ_per_mol": 473, "their_relaxation_afterwards_kJ_per_mol": {"the rest": -11, "the ligand": -41}}, "ceilings_on_the_rate": {"method": "A rough ceiling, as no path was searched: the equilibrium constant, times the rate at which the two products would rejoin if every collision of hard spheres 5 Å across did so, and at most kT/h. A barrier to rejoining, a change of spin or the need to line up makes the real rate lower, perhaps by powers of ten. It's the forward rate alone, in the high-pressure limit, so a small molecule at a reactor's pressure can be far slower, and a surface far faster. The rates aren't checked against measurements, and an error of 10 kJ/mol changes one 8-fold at 300 °C. The methods share their entropies, whose error can be tenfold too, and isn't in the spread.", "200 °C": {"log10_of_the_rate_per_s": {"ωB97M-V": -28.1, "PBE0-D3(BJ)": -25.8, "r²SCAN-D4": -23.4, "ωB97M(2)": -27.7, "CCSD(T)": -26.8}, "spread_across_methods_in_powers_of_ten": 4.7, "in_ωB97M-V": {"set_by": "the products' parting", "ΔH_kJ_per_mol": 425, "log10_of_the_prefactor_of_exp(−ΔH/RT)_per_s": 18.9}}, "300 °C": {"log10_of_the_rate_per_s": {"ωB97M-V": -19.9, "PBE0-D3(BJ)": -18.0, "r²SCAN-D4": -16.1, "ωB97M(2)": -19.6, "CCSD(T)": -18.9}, "spread_across_methods_in_powers_of_ten": 3.8, "in_ωB97M-V": {"set_by": "the products' parting", "ΔH_kJ_per_mol": 425, "log10_of_the_prefactor_of_exp(−ΔH/RT)_per_s": 18.8}}, "400 °C": {"log10_of_the_rate_per_s": {"ωB97M-V": -14.2, "PBE0-D3(BJ)": -12.6, "r²SCAN-D4": -10.9, "ωB97M(2)": -13.9, "CCSD(T)": -13.3}, "spread_across_methods_in_powers_of_ten": 3.3, "in_ωB97M-V": {"set_by": "the products' parting", "ΔH_kJ_per_mol": 425, "log10_of_the_prefactor_of_exp(−ΔH/RT)_per_s": 18.8}}}, "species": [{"species": "BMe2(OtBu)", "name": "(tert-butoxy)dimethylborane", "formula": "C6H15BO", "spin": "singlet", "starts_relaxed": {"by the learned potential": 32, "by DFT, until clearly higher": 1}, "in_PBE0-D3(BJ)": {"bonds_to_the_centre": [{"ligand": "Me", "count": 2, "distances_Å": {"B–C": 1.58}, "bond_order": 0.99, "relaxed_force_constant_N_per_m": 348, "ligand's_intrinsic_charge_e": -0.17}, {"ligand": "OtBu", "count": 1, "distances_Å": {"B–O": 1.357}, "bond_order": 1.23, "relaxed_force_constant_N_per_m": 621, "ligand's_intrinsic_charge_e": -0.15}], "angles_degrees": {"C–B–C": [119], "C–B–O": [115, 126]}, "centre's_charge_e": {"intrinsic": 0.47, "Bader": 2.12}, "dipole_moment_D": 1.43, "highest_filled_level_eV": -7.77, "orbital_gap_eV": 7.54, "zero_point_energy_kJ_per_mol": 536.5, "entropy_at_298_K_J_per_mol_K": 422, "strongest_harmonic_infrared_bands_[cm⁻¹,km/mol]": [[1154, 70], [1228, 114], [1338, 132], [1382, 426], [3141, 113]], "atoms_Å": "B 0.000 0.000 0.000; C -1.104 0.483 -1.022; H -1.356 -0.201 -1.832; H -0.753 1.412 -1.487; H -2.024 0.744 -0.495; C 0.007 0.613 1.451; H -0.836 0.203 2.019; H -0.147 1.695 1.435; H 0.921 0.392 2.003; C 0.177 -2.688 -1.657; C 1.276 -1.663 -1.422; C 1.470 -0.753 -2.625; C 2.582 -2.375 -1.105; O 0.987 -0.899 -0.244; H 0.441 -3.337 -2.494; H 0.049 -3.308 -0.769; H -0.777 -2.213 -1.885; H 0.546 -0.254 -2.914; H 1.820 -1.336 -3.478; H 2.220 0.007 -2.401; H 2.890 -3.006 -1.940; H 3.370 -1.647 -0.907; H 2.464 -3.000 -0.219"}}, {"species": "BMe(OtBu)", "name": "(tert-butoxo)(methyl)boron", "formula": "C5H12BO", "spin": "doublet", "⟨S²⟩_in_ωB97M-V": 0.752, "starts_relaxed": {"by the learned potential": 32, "by DFT, until clearly higher": 1}, "in_PBE0-D3(BJ)": {"bonds_to_the_centre": [{"ligand": "Me", "count": 1, "distances_Å": {"B–C": 1.558}, "bond_order": 1.06, "relaxed_force_constant_N_per_m": 368, "ligand's_intrinsic_charge_e": -0.14}, {"ligand": "OtBu", "count": 1, "distances_Å": {"B–O": 1.33}, "bond_order": 1.34, "relaxed_force_constant_N_per_m": 685, "ligand's_intrinsic_charge_e": -0.12}], "angles_degrees": {"C–B–O": [124]}, "centre's_charge_e": {"intrinsic": 0.26, "Bader": 1.47}, "centre's_intrinsic_spin_population": 0.87, "dipole_moment_D": 1.27, "highest_filled_level_eV": -4.86, "orbital_gap_eV": 4.04, "zero_point_energy_kJ_per_mol": 433.6, "entropy_at_298_K_J_per_mol_K": 394, "strongest_harmonic_infrared_bands_[cm⁻¹,km/mol]": [[1210, 122], [1392, 89], [1407, 255], [1461, 70], [3141, 70]], "atoms_Å": "B 0.000 0.000 0.000; C 0.583 0.599 1.315; H 1.402 1.286 1.086; H 1.017 -0.191 1.932; H -0.173 1.133 1.901; C -3.296 -0.008 -1.567; C -1.836 -0.416 -1.590; C -1.115 0.189 -2.780; C -1.688 -1.926 -1.565; O -1.270 0.130 -0.372; H -3.808 -0.380 -2.456; H -3.387 1.079 -1.543; H -3.791 -0.415 -0.685; H -1.547 -0.180 -3.712; H -0.057 -0.078 -2.755; H -1.201 1.277 -2.765; H -2.139 -2.366 -2.456; H -0.632 -2.200 -1.536; H -2.181 -2.343 -0.685"}}, {"species": "Me", "name": "methyl radical", "formula": "CH3", "smiles": "[CH3]", "spin": "doublet", "⟨S²⟩_in_ωB97M-V": 0.753}], "run_times": ["search over shapes, conformers and spins, with the learned potential OrbMol-v2, 3 runs (4 to 23 atoms): 14 to 120 s each on 4 vCPUs (AMD EPYC).", "PBE0-D3(BJ) relaxations and vibrations, in the DFT code, 2 runs (19 to 23 atoms): 147 to 156 s each on 8 vCPUs (AMD EPYC).", "single points in four functionals, with PBE0's charges and bond orders, in the DFT code, 2 runs (19 to 23 atoms): 71 to 130 s each on 8 vCPUs (AMD EPYC).", "PBE0-D3(BJ) relaxations and vibrations, in the DFT code (4 atoms): 14 s on 4 vCPUs (Intel Xeon).", "single points in four functionals, with PBE0's charges and bond orders, in the DFT code (4 atoms): 15 s on 4 vCPUs (AMD EPYC).", "CCSD(T) in a triple-zeta basis, and MP2 in a quadruple-zeta one, in the DFT code (23 atoms): 275 s on 32 vCPUs (AMD EPYC).", "CCSD(T) in a triple-zeta basis, and MP2 in a quadruple-zeta one, in the DFT code (19 atoms): 1,559 s on 16 vCPUs (AMD EPYC).", "CCSD(T) in a triple-zeta basis, and MP2 in a quadruple-zeta one, in the DFT code (4 atoms): 4 s on 4 vCPUs (AMD EPYC).", "PBE0-D3(BJ) single points of the two unrelaxed fragments, in the DFT code (19 atoms): 9 s on 4 vCPUs (AMD EPYC)."]}